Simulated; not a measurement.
{"material": "amorphous Sb₂₈Si₂₇Se₃₅Te₁₀", "nominal_atomic_percent": {"Sb": 28.0, "Se": 35.0, "Si": 27.0, "Te": 10.0}, "how_its_cells_were_made": "A learned potential (a NEP) cooled 6 melts of about 100 atoms (starting temperature 1200 K) at 0.7 K/ps, under 0.3 GPa, and another, PET-MAD, annealed them. VASP, in r²SCAN+rVV10 without spin, then relaxed each glass's atoms and volume at 0 K. The melts were cooled under a load, which was chosen to bring six trial glasses near their measured densities. So fast a quench leaves more disorder than a real glass has, and the composition may really crystallise or unmix.", "cell": "Number 2 of 6. One cell's values scatter about the glass's.", "atoms_in_the_cell": {"Sb": 28, "Se": 35, "Si": 27, "Te": 10}, "structure": {"method": "A learned potential's quench, last relaxed in r²SCAN+rVV10 by our DFT code.", "cubic_cell_side_angstrom": 14.564, "positions_angstrom": {"Sb": [[9.81, 5.21, 0.95], [0.87, 7.77, 11.87], [13.14, 6.76, 13.37], [12.67, 13.96, 14.23], [10.7, 8.51, 2.6], [14.32, 4.97, 6.68], [2.33, 6.77, 1.46], [0.13, 1.49, 4.02], [7.75, 3.07, 10.79], [10.71, 10.09, 14.04], [1.52, 2.72, 7.22], [4.51, 3.3, 5.46], [10.93, 5.82, 3.56], [3.08, 14.24, 7.41], [14.08, 2.02, 14.27], [3.79, 4.16, 1.2], [2.38, 3.52, 3.62], [2.32, 3.55, 9.92], [7.32, 8.82, 1.17], [14.27, 8.49, 0.84], [12.97, 8.35, 10.61], [1.55, 6.06, 4.75], [7.37, 8.92, 12.85], [13.29, 9.28, 3.54], [1.15, 10.13, 13.54], [3.84, 14.12, 11.59], [12.82, 2.8, 2.27], [12.87, 10.66, 12.22]], "Se": [[6.72, 13.58, 8.65], [7.31, 10.4, 4.52], [8.93, 2.13, 3.72], [0.52, 0.55, 10.92], [12.02, 7.42, 6.64], [13.35, 5.41, 2.57], [9.98, 9.24, 8.82], [8.6, 11.19, 12.95], [4.73, 11.92, 0.69], [10.16, 1.05, 9.12], [8.5, 7.43, 5.69], [3.23, 10.11, 6.82], [6.33, 0.57, 1.31], [6.66, 9.81, 8.43], [0.88, 12.22, 2.02], [1.77, 0.92, 0.39], [10.8, 0.5, 1.07], [5.25, 7.15, 6.14], [6.1, 5.58, 13.69], [9.65, 12.59, 6.59], [6.6, 14.11, 4.99], [8.99, 14.4, 12.54], [7.8, 5.63, 10.22], [8.79, 3.84, 6.94], [3.46, 14.01, 3.42], [14.38, 4.18, 10.64], [6.59, 5.07, 2.92], [9.18, 13.07, 2.86], [11.4, 4.61, 9.2], [12.12, 2.22, 6.27], [13.71, 10.22, 8.42], [12.33, 11.65, 4.15], [0.71, 6.87, 8.18], [13.82, 13.86, 7.58], [3.57, 9.88, 3.22]], "Si": [[4.75, 8.67, 7.78], [3.57, 5.55, 6.36], [9.56, 1.49, 14.0], [11.5, 1.6, 10.92], [13.78, 1.59, 7.78], [7.72, 0.25, 3.11], [9.36, 9.34, 4.71], [10.65, 2.89, 7.87], [2.69, 5.8, 8.57], [13.6, 2.12, 10.08], [6.52, 3.34, 13.13], [10.89, 10.85, 5.74], [4.82, 9.69, 1.26], [3.15, 11.99, 2.37], [7.57, 2.27, 0.38], [4.86, 0.26, 9.23], [9.89, 7.4, 7.48], [8.2, 3.6, 2.15], [8.19, 12.48, 4.82], [3.47, 11.8, 8.33], [7.35, 6.2, 1.03], [5.62, 11.66, 9.29], [11.84, 9.6, 7.47], [1.03, 13.87, 9.03], [11.25, 14.16, 12.04], [1.42, 14.47, 2.4], [9.33, 5.39, 8.56]], "Te": [[10.73, 3.32, 12.64], [4.07, 7.48, 9.88], [4.39, 2.02, 13.04], [5.48, 2.7, 8.96], [1.51, 4.79, 14.22], [1.74, 11.75, 10.19], [5.4, 11.75, 11.8], [11.78, 12.42, 10.34], [10.01, 7.69, 12.76], [3.62, 8.39, 14.0]]}}, "density": {"method": "The volume that VASP's r²SCAN+rVV10 gave after the learned potential's quench.", "known_error": "It was about 4% under the measured density in 32 chalcogenide glasses and films.", "g_per_cm3": 4.41}, "thermal_conductivity": {"method": "Calculated by the harmonic theory of Allen and Feldman, in r²SCAN+rVV10 without spin, by our plane-wave PAW DFT code. That relaxed the cell's atoms again at its volume, to 0.003 eV/Å, and found its force constants by perturbation theory, at 300 eV and Γ. They were interpolated to 4×4×4 wavevectors. The long-ranged forces of the Born charges are left out in this cell, where the filled and empty levels at that k-point, which may be a defect's, lie within 0.5 eV, and the levels there are smeared by 0.05 eV. A mode's diffusivity sums its couplings to the others by the heat flux, and we gave that sum's delta function a Gaussian's standard deviation of 0.42 meV, which is four spacings of the lower half of the modes. The modes have Bose–Einstein statistics, and the structure is frozen at every temperature. Anharmonicity, the long free paths of sound waves, any electrons' heat and a film's interfaces are left out.", "known_error": "It usually reads low, and it failed its check on changes. For about 35 chalcogenide glasses and films at room temperature, it gave a median of about 0.75 of the measured value, and 0.6 to 1.15 for eight in ten. Most bulk selenides read about 0.7, as did Ge₂Sb₂Te₅, the best-measured film, while one laboratory's films and two Te-rich glasses mostly read high. It followed the changes among bulk Ge–Ga–Se glasses, but among like tellurides it did worse than assuming none. Other temperatures are unchecked, and many such glasses soften or crystallise below 600 K.", "at_300_k_w_per_m_k": 0.131, "along_x_y_and_z_at_300_k_w_per_m_k": [0.118, 0.169, 0.107], "by_temperature_w_per_m_k": {"100 K": 0.12, "150 K": 0.126, "200 K": 0.129, "250 K": 0.13, "300 K": 0.131, "400 K": 0.132, "500 K": 0.133, "600 K": 0.133}}, "run_times": ["r²SCAN+rVV10 relaxation, perturbation theory and Allen–Feldman sums in our DFT code (100 atoms): 1,009 s on 16 vCPUs (AMD EPYC)."]}